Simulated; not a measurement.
{"series": "β-hydride elimination, as the cover of the other sites changes (reaction: CH(CH₃)₂* → H* + C₃H₆(g); crystal: Ge; face: (001)-2×1; other atom's group: H; at the two atoms of one dimer (Ge–CH(CH₃)₂ and Ge–H))", "what_changes": "the cover of the other sites", "about": "These values are gathered from the members' own records, and the series may have further members that aren't given here. A pair of members is compared in the methods that have both. The methods disagree on it if two put it in opposite orders, each by more than any stated margin, and it's otherwise too close to tell if one is within that margin. Signs are counted likewise. A percentage is null where the mean size is within the margin. Agreement between methods doesn't show that they're right.", "quantities": [{"quantity": "the reaction energy, in eV", "methods_and_checks": ["Plane-wave PAW DFT on slabs in the DFT code, with no zero-point terms. A learned potential proposed the structures, r²SCAN+rVV10 converged them, and any other method is a single point on those. Too few measurements were found to check this sort of step. Against 2 barriers to ethylene's leaving from ethyl groups on Si(001), with and without Ge, with zero-point terms added and the lowest of our mechanisms for each, r²SCAN+rVV10 was off by 0.06 eV on average (3% of their mean size), and too high in 1. On the same structures the error was 0.17 eV (9%) in HSE06-D3(BJ), 0.16 eV (8%) in rev-vdW-DF2, 0.59 eV (31%) in RPBE. Both references rest on desorption peaks with an assumed prefactor, and are uncertain by about 15%. RPBE has no dispersion term, so can put a state that dispersion binds, as it does a large adsorbed molecule, far too high. The methods' agreement is therefore also counted without it."], "members": [{"member": "H", "note": "Its own record lists a doubt.", "r²SCAN+rVV10": 1.48, "HSE06-D3(BJ)": 1.59, "rev-vdW-DF2": 1.36, "RPBE": 0.72, "ωB97M-V": 1.48}, {"member": "none", "r²SCAN+rVV10": 1.56, "HSE06-D3(BJ)": 1.67, "rev-vdW-DF2": 1.43, "RPBE": 0.83}], "agreement": {"margin": 0.03, "all methods but RPBE": {"on_each_member's_sign": {"agree": 2, "disagree": 0}, "on_each_pair's_order": {"agree": 1, "disagree": 0}}, "all methods": {"on_each_member's_sign": {"agree": 2, "disagree": 0}, "on_each_pair's_order": {"agree": 1, "disagree": 0}}, "HSE06-D3(BJ) against r²SCAN+rVV10": {"on_each_member's_sign": {"agree": 2, "disagree": 0}, "on_each_pair's_order": {"agree": 1, "disagree": 0}, "mean_difference": 0.11, "mean_absolute_difference_as_percent_of_the_mean_size": 7.2, "mean_absolute_difference_in_changes_between_members_as_percent_of_their_mean_size": 0.0}, "rev-vdW-DF2 against r²SCAN+rVV10": {"on_each_member's_sign": {"agree": 2, "disagree": 0}, "on_each_pair's_order": {"agree": 1, "disagree": 0}, "mean_difference": -0.125, "mean_absolute_difference_as_percent_of_the_mean_size": 8.2, "mean_absolute_difference_in_changes_between_members_as_percent_of_their_mean_size": 12.5}, "RPBE against r²SCAN+rVV10": {"on_each_member's_sign": {"agree": 2, "disagree": 0}, "on_each_pair's_order": {"agree": 1, "disagree": 0}, "mean_difference": -0.745, "mean_absolute_difference_as_percent_of_the_mean_size": 49.0, "mean_absolute_difference_in_changes_between_members_as_percent_of_their_mean_size": 37.5}}}]}